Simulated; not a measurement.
{"formula": "BaGaSnH", "space_group": "P3m1", "property": "point defect", "of": {"defect": "Sn vacancy"}, "method": {"name": "HSE06 supercell at one k-point, with the atoms held where r²SCAN left them after a search in PBEsol, and corrected for its size", "program": "VASP 6.6.1, with our DFT code for the band gap and the permittivities, our DFT code for the step to the valence-band top, and pydefect 0.10.1 for the correction", "known_error": "Seven anion vacancies' levels were 0.5 eV from measured ones on average. Any check of this hybrid's levels against measurement, here or in the notes, used r²SCAN's step from the supercell's highest filled level to the valence-band top. None was repeated with the hybrid's own step, which is used here. That step is calculated in our DFT code, and is taken to be the same in VASP."}, "notes": ["Charges from +4 to −2 were calculated, in a supercell of 48 atoms whose images lie 10.6 Å apart. There, at one mean-value k-point, away from Γ, VASP relaxed 22 defect structures with PBEsol, and then, with r²SCAN, the best at each charge that the defect held. A relaxation stops, often at its first step in the second functional, once it is predicted to gain under 4 meV more in the first or 8 meV in the second, and that gain is counted. One that runs out of steps may have up to 50 meV left. The size correction (after Kumagai and Oba) uses a static permittivity of 16 to 22 by axis. Across a direct gap of only 0.55 eV that permittivity may be too large, and so the correction too small.", "Only the nearest neighbours are listed, so longer bonds may be left out.", "The remaining notes are on the crystal's structure and ground state.", "With spin–orbit coupling a gap in r²SCAN is usually too narrow, so it needn't be nearer the real one than the gap without."], "caution": "Some of these results are doubtful; see the notes after them.", "values": {"host_band_gap_eV": 0.82, "stable_charges": [1, 0, -1, -2], "transition_levels": [{"charges": "+1/0", "above_valence_band_eV": 0.02, "below_conduction_band_eV": 0.8}, {"charges": "0/-1", "above_valence_band_eV": 0.4, "below_conduction_band_eV": 0.42}, {"charges": "-1/-2", "above_valence_band_eV": 0.51, "below_conduction_band_eV": 0.31}]}, "structure": {"cell": {"a": 4.561, "c": 5.387}, "sites": [["Ba", "1a", 0, 0, 0], ["Ga", "1b", "1/3", "2/3", 0.4172], ["Sn", "1c", "2/3", "1/3", 0.5419], ["H", "1b", "1/3", "2/3", 0.0985]], "relaxed_in": "r²SCAN", "starting_structure": "a calculated one from the Materials Project"}, "ground_state": {"method": "r²SCAN", "program": "our DFT code", "energy_above_hull_meV_per_atom": 0, "magnetic_order": "none"}, "notes_on_the_results": {"notes": ["VASP then ran HSE06 on five of the defect's structures and on the perfect cell, with the atoms held. Those are the states that were stable in r²SCAN or might become so, and the hybrid hasn't tested any other charge. The valence-band top is the perfect cell's highest level, moved by HSE06's own step from its k-point to the true top, and the gap of 0.8 eV is HSE06's by our DFT code. These values leave out spin–orbit coupling, which narrows the ground state's gap by 0.13 eV. The step from the perfect cell's highest filled level to the valence-band top is 0.60 eV, by two HSE06 runs in our DFT code on r²SCAN's structures: the perfect supercell at its one k-point, and the crystal's own cell on a k-mesh. Having only one k-point shifts that level, usually downwards through the exact exchange, and counting the step from it cancels that error.", "As the Fermi level rises through the gap, the defect's charge goes from +1 to 0, then −1, then −2. (+1/0) lies 0.02 eV above the valence-band top and 0.80 eV below the conduction-band bottom. (0/−1) lies 0.40 eV above the valence-band top and 0.42 eV below the conduction-band bottom. (−1/−2) lies 0.51 eV above the valence-band top and 0.31 eV below the conduction-band bottom.", "Counting from the valence-band top, the study from r²SCAN's energies, in the same gap, has (+1/0) at 0.06 eV; (0/−1) at 0.36 eV; (−1/−2) at 0.55 eV.", "At a charge of +1, with one unpaired electron and 35% of the atoms' spin on one Ga, one H atom nearby moves 1.4 Å towards the site, and then has 1 Ga at 1.63 Å. At a charge of 0, its 3 nearest Ga (at first 2.72 Å away) move by up to 0.3 Å outwards and 0.4 Å inwards. At a charge of −1, with one unpaired electron and 33% of the atoms' spin on one Ga, its 3 nearest Ga (at first 2.72 Å away) move by 0.1 to 0.4 Å inwards. At a charge of −2, its 3 nearest Ga (at first 2.72 Å away) move about 0.35 Å inwards.", "In r²SCAN another spin lay about as low at a charge of 0. The hybrid wasn't run with that spin, so such a charge may be more stable than it seems here.", "The charge −1 is stable by only 0.05 eV, which is within this method's error, so it may not be stable at all. The level (+1/0) lies so near the valence-band top that the charge +1 may not be stable.", "The remaining notes are on the crystal's structure and ground state.", "At its size, the gap in r²SCAN is typically 20 to 40% too narrow, by our tests, and can be under half the real one."]}, "run_times": {"this_property": ["Our DFT code, r²SCAN single point (4 atoms, 5×5×5 k-mesh): 6 s on 4 vCPUs (Intel Xeon).", "Our DFT code, HSE06 single point (4 atoms, 144 k-points): 18 s on 16 vCPUs (Intel Xeon).", "Our DFT code, r²SCAN single point with band energies (4 atoms, 243 k-points, bands at 4 k-points): 8 s on 4 vCPUs (Intel Xeon).", "Our DFT code, r²SCAN DFPT Γ-point phonons, permittivity and Born charges with their ground state (4 atoms, 448 k-points, 1,183-point k-mesh for the density and further k-points of its own for the field's response): 34 s on 16 vCPUs (AMD EPYC).", "pydefect, finite-size charge corrections, 27 runs: 1 to 4 s each on 4 vCPUs, summing to 63 s.", "Our DFT code, HSE06 single point of the perfect supercell for the step to the valence-band top (48 atoms, 1 k-point): 30 s on 16 vCPUs (Intel Xeon).", "Our DFT code, HSE06 single point with band edges for the step to the valence-band top (4 atoms, 245 k-points): 20 s on 16 vCPUs (Intel Xeon).", "Its runs, timed or not, include those on the perfect crystal, and the semilocal search for the defect's structures."]}}